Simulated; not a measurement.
{"subject": "A step of wet etching: the Hf–O bond of HfF₃–OHf(OH)₃, attacked in water by F⁻, with 3 further water molecules", "context": "The cluster is a free molecule that stands for one site of HfO₂, with no lattice to hold it. A metal starts with at most four neighbours here, fewer than it has in many solids, and so may react far more easily than its film. Its levels include its uptake of water, which is taken to be fast, so they aren't like for like with a nonmetal's. It can take up only the case's own few waters, which it shares with any second metal, so it may still have too few. The etchant is met in ammonium fluoride and buffered HF. Clusters and etchants are crossed systematically, so this needn't be a workable etch, and one step's rate isn't a film's etch rate.", "cluster_smiles": "[OH][Hf]([OH])([OH])[O:2][Hf:1]([F])([F])[F]", "etchant_smiles": "[F-:3]", "numbered_atoms": "1 is the centre, 2 leaves it, and 3 or an atom like it attacks. Protons on N, O, S and halogens are free to move, so the names are of the starting forms.", "total_charge": -1, "method": {"search": "A learned potential (OrbMol-v2), with a correction for the solvent that we fitted to DFT, searched at random for the complexes, intermediates and saddles, with protons passing directly or by way of the other molecules. It kept only paths on which the named etchant breaks the named bond, though a water may bind the centre too, and which leave the cluster's other bonds whole. So an attack by another of the molecules, on another bond or on a capping group may be faster. It also left out structures with a further bridge to a metal, which can be much lower. Most of that search ran on a quicker network that we taught to copy the potential, which then refined the lowest. A second search tried more of the waters on each metal, and other ways of sharing them and their protons, at the minima and saddles of the likelier paths, and a third did so again at those that then seemed to decide the barrier. DFT converged those that seemed clearly lower, and ωB97M-V chose among them. B3LYP-D4 binds each of a metal's ligands about 10 kJ/mol more weakly than ωB97M-V. That, and its liking for H₃O⁺, were then allowed for in choosing those forms, the paths and the side wells. All structures are closed shells, so no path by way of radicals, or of the solid's own electrons and holes, was searched.", "structures_and_vibrations": "B3LYP-D4 in PySCF, in a C-PCM continuum of water with SMD's radii (but at least 2 Å for metals), then converged the lowest candidates, followed each saddle downhill to both its ends by relaxations in short steps, and gave the vibrations, by differences of its forces. Its basis is def2-SVP on H to F, and def2-TZVP on heavier atoms without the main groups' f functions, with diffuse functions on N, chalcogens and halogens. Every structure, vibration and energy here is from DFT or beyond. ", "energies": "Final energies are single points by PySCF, in the def2-TZVPD basis with density fitting, in SMD's continuum of water at 25 °C, with SMD18's radii for Br and I and at least 2 Å for each metal. Elements past Kr have def2's scalar-relativistic core potentials, and there is no other relativity, no spin–orbit coupling and no counterpoise correction. The second continuum is C-PCM, with 1.2 times the van der Waals radii (1.32 Å for H, and at least 2.4 Å for metals) and no surface tensions. The values in a vacuum are on the same structures. There most ions with two or more negative charges don't bind their last electrons, which only the basis holds in. CCSD(T) is a composite estimate of its basis limit in a vacuum, with ωB97M-V's solvation energy added: Hartree–Fock in quadruple zeta, MP2's correlation extrapolated from triple and quadruple zeta (both by PySCF), and Psi4's DLPNO-CCSD(T) less its local MP2 in triple zeta, with its normal cut-offs, but for a tight one on pairs and looser ones on triples. The bases are jun-cc-pV(n+d)Z for H, B to F and Al to Cl, cc-pwCVnZ for the d block, and aug-cc-pwCVnZ less its highest diffuse shell for the heavier p block, with core potentials from Cu on. The d block's outer cores and the heavier p block's d shells are correlated, and other cores are frozen. On 14 small reactions of ours, the local approximation was 0.014 eV (0.6% of their mean size) from canonical CCSD(T) on average, and at most 0.04 eV (3%), and bound every complex a little too weakly.", "charges_and_bond_orders": "Charges, Wiberg's bond orders (both in intrinsic atomic orbitals) and frontier levels are ωB97M-V's in SMD. Atoms are numbered by their lines in that point's own structure, and angles are in degrees.", "free_energies": "A free energy adds to each method's energy the zero-point and thermal terms of a rigid rotor and harmonic oscillator, with Grimme's free-rotor entropy for soft modes, at 1 mol/L. Each state is the lowest arrangement that was found for it, with no symmetry number or entropy of conformers, so values are for one bond. Changes of conformer and of hydrogen bonds, the moves of protons away from an intermediate's centre or within the reactants' and products' complexes, and a metal's uptake of water are all taken to be fast.", "barriers_and_rates": "The barrier is the largest rise in free energy along the path, from the separate reactants, their complex, or any intermediate that is reached before that rise's top. B3LYP-D4, with estimated thermal terms, judges which minima off the path are so reached. But where such a minimum seemed deep enough to raise the barrier, and its way in lay within about 30 kJ/mol of that top, ωB97M-V at 25 °C settles it for all methods. Every method's barrier is along the path that is lowest by ωB97M-V, which needn't be its own lowest. Rates are Eyring's, with no tunnelling or recrossing. The continuum is that of pure water at 25 °C at every temperature, which is a rough stand-in for a hot or concentrated bath, and its own entropy is counted in the energy. Bringing molecules together costs a gas's entropy here, so a barrier from the separate reactants probably grows too fast with temperature, by roughly 15 kJ/mol in 100 K, and these rates give no reliable activation energy."}, "known_errors": "These calculations missed their check against measurements, in every method. On 31 measured rates of molecules in water, ωB97M-V's barriers are 13 kJ/mol (17%) off on average, which is over a hundredfold in rate. It orders 49 of 53 clearly different pairs of molecules' rates rightly, but its differences are about as far off as the measured ones are large. Against 19 etch rates of Si, Ge and their compounds, each taken as one site's barrier, it's 27 kJ/mol (30%) off, and orders only 16 of 21 clear pairs rightly, so it doesn't predict selectivities. Its 22 activation energies are 30 kJ/mol (51%) too low on average. No molecule tested an oxidation, fluoride's attack on Si, or any bond of Si or Ge but Si–O, and nothing tested HfO₂, ZrO₂, a low-k film or any III–V compound but AlN. For metals, ωB97M-V's barriers are 15 kJ/mol (29%) too low on average for eight exchanges on dissolved Al and Ga. Against nine etch rates of metals' oxides they are 44 (54%) too low, and order only 8 of 14 clear pairs rightly. In our own tests, three new searches in place of the one, with an earlier and less thorough way of following them up, moved 102 barriers by 4 kJ/mol (6%) on average, 13 of them by over 10, and by at most 26. Converging and vibrating the structures again in a triple-zeta basis on every atom moved 21 smaller cases' barriers by 1.2 kJ/mol (1.4%) on average, and by at most 4. The forces leave out the grid's response. Adding it, on a finer grid, moved 34 structures' free energies by 0.3 kJ/mol on average (0.4% of a typical barrier), and by at most 3.", "separate_reactants": {"about": "The zero of every level is the cluster alone at 1 mol/L, and the etchant together with its waters at 1 mol/L, each in the continuum. Its metal has taken up no more water there, so the other levels include any that it then binds.", "cluster": {"centre": "Hf6", "centre's_charge": 2.06, "centre's_neighbours": [{"atoms": "Hf6–O5", "group": "O(Hf), which leaves", "length_ang": 1.922, "bond_order": 1.01, "charge": -0.85, "hydrogen_bonds_accepted": 0}, {"atoms": "Hf6–F7", "group": "F", "length_ang": 1.956, "bond_order": 0.73, "charge": -0.57, "hydrogen_bonds_accepted": 0, "angle_from_the_leaving_atom": 108}, {"atoms": "Hf6–F8", "group": "F", "length_ang": 1.958, "bond_order": 0.73, "charge": -0.56, "hydrogen_bonds_accepted": 0, "angle_from_the_leaving_atom": 108}, {"atoms": "Hf6–F9", "group": "F", "length_ang": 1.957, "bond_order": 0.73, "charge": -0.56, "hydrogen_bonds_accepted": 0, "angle_from_the_leaving_atom": 107}], "highest_filled_eV": -11.268, "lowest_empty_eV": 0.466, "imaginary_modes_counted_as_real_per_cm": ["18i"]}, "etchant_with_its_waters": {"molecules": "F⁻ + 3 H₂O", "highest_filled_eV": -11.043, "imaginary_modes_counted_as_real_per_cm": ["44i"]}}, "mechanism": "binding first: the metal takes a new group, beside its waters or in place of one, and the bond breaks afterwards", "lowest_path_found": [{"point": "the reactants' complex", "molecules": "Hf₂H₉O₇F₃ + F⁻", "free_energy_at_25_C_kJ_per_mol": {"ωB97M-V": -97.1, "PBE0-D3(BJ)": -77.5, "r²SCAN-D4": -98.1, "LC-ωPBE-D3(BJ)": -88.8, "ωB97M-V in C-PCM": -153.7}, "energy_without_thermal_terms_by_ωB97M-V_kJ_per_mol": -187.0, "centre": "Hf6", "centre's_charge": 1.81, "centre's_neighbours": [{"atoms": "Hf6–O5", "group": "O(Hf), which leaves", "length_ang": 1.998, "bond_order": 0.83, "charge": -0.89, "hydrogen_bonds_accepted": 0}, {"atoms": "Hf6–F7", "group": "F", "length_ang": 1.997, "bond_order": 0.67, "charge": -0.59, "hydrogen_bonds_accepted": 0, "angle_from_the_leaving_atom": 100}, {"atoms": "Hf6–F8", "group": "F", "length_ang": 2.0, "bond_order": 0.66, "charge": -0.59, "hydrogen_bonds_accepted": 0, "angle_from_the_leaving_atom": 99}, {"atoms": "Hf6–F9", "group": "F", "length_ang": 2.029, "bond_order": 0.59, "charge": -0.63, "hydrogen_bonds_accepted": 0, "angle_from_the_leaving_atom": 158}, {"atoms": "Hf6–O11", "group": "OH₂", "length_ang": 2.234, "bond_order": 0.39, "charge": -0.74, "hydrogen_bonds_accepted": 0, "angle_from_the_leaving_atom": 85}, {"atoms": "Hf6–O13", "group": "OH₂", "length_ang": 2.259, "bond_order": 0.36, "charge": -0.72, "hydrogen_bonds_accepted": 0, "angle_from_the_leaving_atom": 83}]}, {"point": "saddle 1", "what": "Between the two ends of its descents, Hf6–F10 forms.", "unstable_mode_per_cm": "92i", "that_mode_mostly_changes": ["Hf6–F10"], "free_energy_at_25_C_kJ_per_mol": {"ωB97M-V": -77.7, "PBE0-D3(BJ)": -52.6, "r²SCAN-D4": -74.5, "LC-ωPBE-D3(BJ)": -68.8, "ωB97M-V in C-PCM": -123.9}, "energy_without_thermal_terms_by_ωB97M-V_kJ_per_mol": -164.9, "centre": "Hf6", "centre's_charge": 1.9, "centre's_neighbours": [{"atoms": "Hf6–O5", "group": "OH(Hf), which leaves", "length_ang": 2.123, "bond_order": 0.53, "charge": -0.82, "hydrogen_bonds_accepted": 0}, {"atoms": "Hf6–F7", "group": "F", "length_ang": 1.993, "bond_order": 0.67, "charge": -0.59, "hydrogen_bonds_accepted": 0, "angle_from_the_leaving_atom": 144}, {"atoms": "Hf6–F8", "group": "F", "length_ang": 2.028, "bond_order": 0.58, "charge": -0.59, "hydrogen_bonds_accepted": 1, "angle_from_the_leaving_atom": 85}, {"atoms": "Hf6–F9", "group": "F", "length_ang": 1.998, "bond_order": 0.66, "charge": -0.6, "hydrogen_bonds_accepted": 0, "angle_from_the_leaving_atom": 87}, {"atoms": "Hf6–F10", "group": "F", "length_ang": 3.42, "bond_order": 0.05, "charge": -0.71, "hydrogen_bonds_accepted": 2, "angle_from_the_leaving_atom": 74}, {"atoms": "Hf6–O13", "group": "OH", "length_ang": 1.97, "bond_order": 0.92, "charge": -0.84, "hydrogen_bonds_accepted": 0, "angle_from_the_leaving_atom": 108}]}, {"point": "intermediate 1", "what": "an intermediate with the bond whole, and a new group other than water on the metal", "molecules": "Hf₂H₉O₇F₄⁻", "free_energy_at_25_C_kJ_per_mol": {"ωB97M-V": -169.3, "PBE0-D3(BJ)": -135.4, "r²SCAN-D4": -160.1, "LC-ωPBE-D3(BJ)": -157.9, "ωB97M-V in C-PCM": -233.4}, "energy_without_thermal_terms_by_ωB97M-V_kJ_per_mol": -257.6, "centre": "Hf6", "centre's_charge": 1.84, "centre's_neighbours": [{"atoms": "Hf6–O5", "group": "OH(Hf), which leaves", "length_ang": 2.19, "bond_order": 0.45, "charge": -0.83, "hydrogen_bonds_accepted": 0}, {"atoms": "Hf6–F7", "group": "F", "length_ang": 2.008, "bond_order": 0.65, "charge": -0.6, "hydrogen_bonds_accepted": 0, "angle_from_the_leaving_atom": 176}, {"atoms": "Hf6–F8", "group": "F", "length_ang": 2.01, "bond_order": 0.64, "charge": -0.61, "hydrogen_bonds_accepted": 0, "angle_from_the_leaving_atom": 91}, {"atoms": "Hf6–F9", "group": "F", "length_ang": 2.026, "bond_order": 0.61, "charge": -0.62, "hydrogen_bonds_accepted": 0, "angle_from_the_leaving_atom": 87}, {"atoms": "Hf6–F10", "group": "F", "length_ang": 2.059, "bond_order": 0.53, "charge": -0.6, "hydrogen_bonds_accepted": 1, "angle_from_the_leaving_atom": 86}, {"atoms": "Hf6–O13", "group": "OH", "length_ang": 2.095, "bond_order": 0.6, "charge": -0.88, "hydrogen_bonds_accepted": 1, "angle_from_the_leaving_atom": 88}]}, {"point": "saddle 2", "what": "Between the two ends of its descents, Hf6–O5 breaks.", "unstable_mode_per_cm": "98i", "that_mode_mostly_changes": ["O5–Hf6"], "free_energy_at_25_C_kJ_per_mol": {"ωB97M-V": -97.4, "PBE0-D3(BJ)": -69.6, "r²SCAN-D4": -92.7, "LC-ωPBE-D3(BJ)": -85.2, "ωB97M-V in C-PCM": -152.1}, "energy_without_thermal_terms_by_ωB97M-V_kJ_per_mol": -182.4, "centre": "Hf6", "centre's_charge": 1.95, "centre's_neighbours": [{"atoms": "Hf6–O5", "group": "OH(Hf), which leaves", "length_ang": 3.253, "bond_order": 0.06, "charge": -0.9, "hydrogen_bonds_accepted": 0}, {"atoms": "Hf6–F7", "group": "F", "length_ang": 2.0, "bond_order": 0.63, "charge": -0.59, "hydrogen_bonds_accepted": 1, "angle_from_the_leaving_atom": 59}, {"atoms": "Hf6–F8", "group": "F", "length_ang": 1.996, "bond_order": 0.66, "charge": -0.6, "hydrogen_bonds_accepted": 0, "angle_from_the_leaving_atom": 95}, {"atoms": "Hf6–F9", "group": "F", "length_ang": 2.036, "bond_order": 0.56, "charge": -0.58, "hydrogen_bonds_accepted": 1, "angle_from_the_leaving_atom": 79}, {"atoms": "Hf6–F10", "group": "F", "length_ang": 1.963, "bond_order": 0.73, "charge": -0.56, "hydrogen_bonds_accepted": 0, "angle_from_the_leaving_atom": 170}, {"atoms": "Hf6–O13", "group": "OH", "length_ang": 2.033, "bond_order": 0.72, "charge": -0.85, "hydrogen_bonds_accepted": 1, "angle_from_the_leaving_atom": 74}]}, {"point": "the products' complex", "molecules": "HfH₃O₂F₄⁻ + HfH₆O₅", "free_energy_at_25_C_kJ_per_mol": {"ωB97M-V": -123.0, "PBE0-D3(BJ)": -100.5, "r²SCAN-D4": -121.3, "LC-ωPBE-D3(BJ)": -114.4, "ωB97M-V in C-PCM": -180.5}, "energy_without_thermal_terms_by_ωB97M-V_kJ_per_mol": -206.8, "centre": "Hf6", "centre's_charge": 1.85, "centre's_neighbours": [{"atoms": "Hf6–O5", "group": "OH(Hf), which leaves", "length_ang": 6.372, "bond_order": 0, "charge": -0.87, "hydrogen_bonds_accepted": 0}, {"atoms": "Hf6–F7", "group": "F", "length_ang": 2.037, "bond_order": 0.57, "charge": -0.6, "hydrogen_bonds_accepted": 1}, {"atoms": "Hf6–F8", "group": "F", "length_ang": 2.012, "bond_order": 0.63, "charge": -0.61, "hydrogen_bonds_accepted": 0}, {"atoms": "Hf6–F9", "group": "F", "length_ang": 2.018, "bond_order": 0.62, "charge": -0.61, "hydrogen_bonds_accepted": 0}, {"atoms": "Hf6–F10", "group": "F", "length_ang": 1.996, "bond_order": 0.67, "charge": -0.59, "hydrogen_bonds_accepted": 0}, {"atoms": "Hf6–O11", "group": "OH₂", "length_ang": 2.249, "bond_order": 0.37, "charge": -0.72, "hydrogen_bonds_accepted": 0}, {"atoms": "Hf6–O13", "group": "OH", "length_ang": 2.079, "bond_order": 0.64, "charge": -0.86, "hydrogen_bonds_accepted": 1}]}], "barrier": {"at_25_C_kJ_per_mol": {"ωB97M-V": 71.9, "PBE0-D3(BJ)": 65.8, "r²SCAN-D4": 67.5, "LC-ωPBE-D3(BJ)": 72.7, "ωB97M-V in C-PCM": 81.3}, "range_over_the_methods_kJ_per_mol": 15.5, "that_range_as_percent_of_ωB97M-V's_barrier": 22, "by_ωB97M-V_it_runs": "from intermediate 1 to saddle 2", "its_parts_by_ωB97M-V_kJ_per_mol": {"energy_in_a_vacuum": 43.5, "the_continuum": 31.6, "zero_point_energy": -2.0, "thermal_enthalpy": -0.3, "minus_T_times_entropy": -0.9}, "the_same_rise_by_the_structures'_B3LYP-D4_kJ_per_mol": 67.2}, "rates": [{"celsius": 25, "barrier_by_ωB97M-V_kJ_per_mol": 71.9, "log10_of_the_rate_per_second_with_1_mol_per_L_of_etchant": {"ωB97M-V": 0.2, "PBE0-D3(BJ)": 1.3, "r²SCAN-D4": 1.0, "LC-ωPBE-D3(BJ)": 0.1, "ωB97M-V in C-PCM": -1.5}}, {"celsius": 80, "barrier_by_ωB97M-V_kJ_per_mol": 72.0, "log10_of_the_rate_per_second_with_1_mol_per_L_of_etchant": {"ωB97M-V": 2.2, "PBE0-D3(BJ)": 3.1, "r²SCAN-D4": 2.9, "LC-ωPBE-D3(BJ)": 2.1, "ωB97M-V in C-PCM": 0.8}}], "another_path": {"mechanism": "binding first: the metal takes a new group, beside its waters or in place of one, and the bond breaks afterwards", "points": ["the reactants' complex", {"point": "saddle 3", "what": "Between the two ends of its descents, Hf6–F10 forms.", "unstable_mode_per_cm": "119i", "that_mode_mostly_changes": ["Hf6–F10"], "free_energy_at_25_C_kJ_per_mol": {"ωB97M-V": -70.2, "PBE0-D3(BJ)": -43.8, "r²SCAN-D4": -69.6, "LC-ωPBE-D3(BJ)": -55.6, "ωB97M-V in C-PCM": -127.6}, "energy_without_thermal_terms_by_ωB97M-V_kJ_per_mol": -171.3, "centre": "Hf6", "centre's_charge": 1.81, "centre's_neighbours": [{"atoms": "Hf6–O5", "group": "O(Hf), which leaves", "length_ang": 2.004, "bond_order": 0.81, "charge": -0.89, "hydrogen_bonds_accepted": 0}, {"atoms": "Hf6–F7", "group": "F", "length_ang": 2.02, "bond_order": 0.6, "charge": -0.62, "hydrogen_bonds_accepted": 0, "angle_from_the_leaving_atom": 157}, {"atoms": "Hf6–F8", "group": "F", "length_ang": 1.998, "bond_order": 0.68, "charge": -0.58, "hydrogen_bonds_accepted": 0, "angle_from_the_leaving_atom": 100}, {"atoms": "Hf6–F9", "group": "F", "length_ang": 1.996, "bond_order": 0.67, "charge": -0.58, "hydrogen_bonds_accepted": 0, "angle_from_the_leaving_atom": 99}, {"atoms": "Hf6–F10", "group": "F", "length_ang": 2.797, "bond_order": 0.11, "charge": -0.68, "hydrogen_bonds_accepted": 3, "angle_from_the_leaving_atom": 81}, {"atoms": "Hf6–O11", "group": "OH₂", "length_ang": 2.32, "bond_order": 0.31, "charge": -0.74, "hydrogen_bonds_accepted": 0, "angle_from_the_leaving_atom": 88}, {"atoms": "Hf6–O13", "group": "OH₂", "length_ang": 2.324, "bond_order": 0.3, "charge": -0.73, "hydrogen_bonds_accepted": 0, "angle_from_the_leaving_atom": 87}]}, {"point": "intermediate 2", "what": "an intermediate with the bond whole, and a new group other than water on the metal", "molecules": "Hf₂H₉O₇F₄⁻", "free_energy_at_25_C_kJ_per_mol": {"ωB97M-V": -154.0, "PBE0-D3(BJ)": -121.9, "r²SCAN-D4": -148.2, "LC-ωPBE-D3(BJ)": -140.3, "ωB97M-V in C-PCM": -220.1}, "energy_without_thermal_terms_by_ωB97M-V_kJ_per_mol": -245.4, "centre": "Hf6", "centre's_charge": 1.8, "centre's_neighbours": [{"atoms": "Hf6–O5", "group": "O(Hf), which leaves", "length_ang": 2.009, "bond_order": 0.8, "charge": -0.88, "hydrogen_bonds_accepted": 0}, {"atoms": "Hf6–F7", "group": "F", "length_ang": 2.018, "bond_order": 0.62, "charge": -0.62, "hydrogen_bonds_accepted": 0, "angle_from_the_leaving_atom": 93}, {"atoms": "Hf6–F8", "group": "F", "length_ang": 2.047, "bond_order": 0.57, "charge": -0.64, "hydrogen_bonds_accepted": 0, "angle_from_the_leaving_atom": 166}, {"atoms": "Hf6–F9", "group": "F", "length_ang": 2.075, "bond_order": 0.51, "charge": -0.61, "hydrogen_bonds_accepted": 1, "angle_from_the_leaving_atom": 90}, {"atoms": "Hf6–F10", "group": "F", "length_ang": 2.002, "bond_order": 0.66, "charge": -0.6, "hydrogen_bonds_accepted": 0, "angle_from_the_leaving_atom": 100}, {"atoms": "Hf6–O13", "group": "OH₂", "length_ang": 2.254, "bond_order": 0.36, "charge": -0.73, "hydrogen_bonds_accepted": 0, "angle_from_the_leaving_atom": 85}]}, {"point": "saddle 4", "what": "Between the two ends of its descents, H19 moves from O12 to O5.", "unstable_mode_per_cm": "1268i", "that_mode_mostly_changes": ["O12–H19", "O5–H19"], "free_energy_at_25_C_kJ_per_mol": {"ωB97M-V": -111.6, "PBE0-D3(BJ)": -86.0, "r²SCAN-D4": -113.3, "LC-ωPBE-D3(BJ)": -103.1, "ωB97M-V in C-PCM": -181.9}, "energy_without_thermal_terms_by_ωB97M-V_kJ_per_mol": -194.3, "centre": "Hf6", "centre's_charge": 1.83, "centre's_neighbours": [{"atoms": "Hf6–O5", "group": "OH(Hf), which leaves", "length_ang": 2.046, "bond_order": 0.69, "charge": -0.89, "hydrogen_bonds_accepted": 0}, {"atoms": "Hf6–F7", "group": "F", "length_ang": 2.012, "bond_order": 0.63, "charge": -0.61, "hydrogen_bonds_accepted": 0, "angle_from_the_leaving_atom": 93}, {"atoms": "Hf6–F8", "group": "F", "length_ang": 1.993, "bond_order": 0.68, "charge": -0.59, "hydrogen_bonds_accepted": 0, "angle_from_the_leaving_atom": 98}, {"atoms": "Hf6–F9", "group": "F", "length_ang": 2.03, "bond_order": 0.6, "charge": -0.62, "hydrogen_bonds_accepted": 0, "angle_from_the_leaving_atom": 165}, {"atoms": "Hf6–F10", "group": "F", "length_ang": 2.068, "bond_order": 0.51, "charge": -0.61, "hydrogen_bonds_accepted": 1, "angle_from_the_leaving_atom": 89}, {"atoms": "Hf6–O11", "group": "OH₂", "length_ang": 2.255, "bond_order": 0.36, "charge": -0.73, "hydrogen_bonds_accepted": 0, "angle_from_the_leaving_atom": 83}], "other_changing_bonds": [{"atoms": "O5–H19", "length_ang": 1.21, "bond_order": 0.4}, {"atoms": "O12–H19", "length_ang": 1.23, "bond_order": 0.4}]}, "intermediate 1", "saddle 2", "the products' complex"], "barrier_at_25_C_kJ_per_mol": {"ωB97M-V": 71.9, "PBE0-D3(BJ)": 65.8, "r²SCAN-D4": 67.5, "LC-ωPBE-D3(BJ)": 72.7, "ωB97M-V in C-PCM": 81.3}}, "net_reaction": {"about": "That bond's reaction with the neutral reagent, between separate molecules in the continuum with no explicit water, each at 1 mol/L but for water, which is pure. Against eight measured equilibria, ωB97M-V's net reactions are 28 kJ/mol (109%) too favourable for the four in which HF replaces a borate's OH, and 6 (47%) off on average for the rest. Against the NBS tables (Wagman et al., J. Phys. Chem. Ref. Data 11, Suppl. 2, 1982), ωB97M-V in SMD hydrates a lone HF 14 kJ/mol (43%) too weakly, and a water 4 kJ/mol (16%) too strongly, which by itself makes the side with HF too high.", "smiles": "F + [OH][Hf]([OH])([OH])[O][Hf]([F])([F])[F] >> [F][Hf]([F])([F])[F] + [OH][Hf]([OH])([OH])[OH]", "free_energy_at_25_C_kJ_per_mol": {"ωB97M-V": -31.5, "PBE0-D3(BJ)": -28.8, "r²SCAN-D4": -33.5, "LC-ωPBE-D3(BJ)": -33.6, "CCSD(T)": -25.4, "ωB97M-V in C-PCM": -17.9}, "energy_without_thermal_terms_by_ωB97M-V_kJ_per_mol": -18.7}, "other_saddles_or_held_points": {"about": "These are the structures' own B3LYP-D4 energies, with no thermal terms, above the reactants' complex. None is on the paths above.", "list": [{"between": ["the products' complex", "an intermediate with the bond whole, and a new group other than water on the metal"], "is_a_saddle": true, "energy_kJ_per_mol": 24.1, "changing_bonds_ang": ["O–Hf 3.22"]}, {"between": ["intermediate 1", "an intermediate with the bond whole, and a new group other than water on the metal"], "is_a_saddle": true, "energy_kJ_per_mol": 25.2, "changing_bonds_ang": ["O–H 1.28", "O–H 1.16", "O–H 1.04", "O–H 1.51"]}]}, "starts_in_the_search": 11015, "series": ["MF₃–OM(OH)₃, in which what changes is the element M", "HfF₃–OHf(OH)₃ with each etchant"], "structures_ang": {"the separate cluster": ["O 0.570 2.279 -0.109", "Hf -0.566 0.738 -0.627", "O -0.339 0.314 -2.553", "O -2.470 1.109 -0.211", "O 0.005 -0.851 0.437", "Hf 1.151 -1.967 1.503", "F 2.471 -0.810 2.366", "F 2.003 -3.261 0.305", "F 0.029 -2.851 2.841", "H 0.276 3.171 0.126", "H 0.057 0.878 -3.232", "H -3.187 1.251 -0.846"], "the reactants' complex": ["O -1.342 -1.209 -1.741", "Hf -0.738 -1.489 0.173", "O 0.990 -2.364 -0.574", "O -1.377 -2.935 1.407", "O 0.240 -0.039 1.110", "Hf 1.600 1.371 0.715", "F 0.955 2.841 1.903", "F 2.983 0.862 2.066", "F 2.843 2.522 -0.402", "F -2.284 1.921 -0.432", "O 0.135 2.064 -0.823", "O -2.651 -0.303 0.587", "O 2.464 -0.210 -0.649", "H -2.045 -0.592 -1.987", "H 1.445 -3.066 -0.086", "H -2.061 -3.596 1.232", "H -0.891 2.014 -0.667", "H 0.322 2.868 -1.331", "H -2.555 0.644 0.188", "H -2.868 -0.187 1.525", "H 2.863 -0.019 -1.510", "H 1.973 -1.097 -0.704"], "saddle 1": ["O 1.555 0.484 -2.308", "Hf 1.098 1.153 -0.464", "O 2.963 1.680 0.100", "O 0.430 2.991 -0.926", "O -0.932 0.270 -0.601", "Hf -1.878 -1.569 -0.125", "F -1.910 -3.085 1.169", "F -0.226 -2.427 -0.928", "F -3.066 -0.531 1.102", "F 0.141 -0.833 2.536", "O 1.520 -0.900 0.444", "O 0.329 1.472 1.671", "O -3.216 -1.939 -1.523", "H 0.918 0.055 -2.896", "H 3.615 1.094 0.506", "H 0.022 3.622 -0.317", "H 1.026 -0.995 1.331", "H 1.138 -1.600 -0.127", "H 0.913 2.001 2.235", "H 0.194 0.567 2.145", "H -1.572 0.990 -0.728", "H -3.062 -2.500 -2.296"], "intermediate 1": ["O 1.779 -1.683 2.292", "Hf 1.397 -0.257 0.915", "O 3.035 -0.511 -0.233", "O 2.090 1.331 1.941", "O 0.296 1.069 -0.430", "Hf -1.621 1.200 -1.482", "F -3.436 1.353 -2.329", "F -0.692 1.693 -3.195", "F -1.668 3.147 -0.926", "F -2.477 0.646 0.307", "O -0.649 -0.181 1.973", "O 0.345 -1.807 -0.359", "O -1.437 -0.844 -1.905", "H 1.189 -2.032 2.972", "H 3.125 -1.217 -0.888", "H 1.997 2.263 1.701", "H -1.411 0.114 1.408", "H -0.938 -0.983 2.436", "H -0.014 -2.574 0.111", "H -0.387 -1.475 -1.001", "H 0.787 1.904 -0.496", "H -1.308 -1.156 -2.813"], "saddle 2": ["O 1.964 -1.066 2.396", "Hf 1.628 0.067 0.722", "O 3.184 -0.601 -0.396", "O 2.490 1.726 1.517", "O 0.613 1.057 -0.759", "Hf -2.457 0.404 -1.615", "F -1.904 2.272 -1.162", "F -2.174 0.821 -3.546", "F -2.525 0.045 0.389", "F -4.392 0.142 -1.811", "O -0.377 0.526 1.856", "O 0.479 -1.760 -0.060", "O -1.439 -1.347 -1.787", "H 1.378 -1.262 3.137", "H 3.999 -0.095 -0.518", "H 2.471 2.575 1.054", "H -1.207 0.354 1.349", "H -0.492 0.101 2.720", "H 0.206 -2.446 0.566", "H -0.274 -1.634 -0.720", "H -0.033 1.772 -0.674", "H -1.140 -1.646 -2.659"], "the products' complex": ["O -1.244 1.365 -0.518", "Hf -0.892 1.241 1.509", "O 1.229 1.290 0.702", "O -0.209 2.722 2.714", "O -2.796 1.440 2.117", "Hf 1.046 -2.071 -1.559", "F 0.856 -2.190 0.466", "F 1.207 -1.877 -3.556", "F -0.183 -3.654 -1.801", "F 2.719 -3.154 -1.465", "O -0.909 -0.961 -1.623", "O -0.599 -0.616 2.174", "O 1.863 -0.178 -1.292", "H -2.111 1.695 -0.798", "H 1.951 1.234 1.346", "H 0.677 3.097 2.612", "H -1.744 -1.445 -1.529", "H -1.040 -0.044 -1.201", "H -3.322 2.244 2.222", "H -0.074 -1.232 1.621", "H 1.495 0.702 -0.098", "H 2.079 0.392 -2.043"], "saddle 3": ["O -1.556 2.271 2.031", "Hf -0.524 1.720 0.391", "O 1.353 1.659 1.214", "O -1.210 3.262 -0.748", "O -1.120 -0.157 0.259", "Hf -0.383 -1.990 0.593", "F 0.803 -3.599 0.298", "F -2.091 -2.995 0.853", "F -0.312 -1.933 2.587", "F 1.218 -1.254 -1.579", "O 1.696 -1.017 0.928", "O 0.580 1.188 -1.567", "O -0.946 -2.483 -1.607", "H -1.820 3.164 2.292", "H 1.514 2.026 2.096", "H -1.130 3.291 -1.712", "H 1.992 -1.027 -0.010", "H 1.648 -0.046 1.158", "H 0.890 0.227 -1.627", "H 1.296 1.752 -1.896", "H -1.738 -2.035 -1.946", "H -0.160 -2.022 -2.007"], "intermediate 2": ["O 0.073 -0.756 2.858", "Hf 0.554 -0.703 0.880", "O 0.115 1.601 1.091", "O 1.171 -2.637 0.792", "O -1.208 -0.854 -0.003", "Hf -2.321 0.044 -1.414", "F -2.739 -1.691 -2.356", "F -3.000 1.062 -3.054", "F -1.873 1.896 -0.594", "F -4.091 0.062 -0.477", "O 2.611 0.027 1.786", "O 1.525 -0.038 -0.850", "O -0.376 0.209 -2.539", "H 0.372 -0.183 3.576", "H -0.638 1.829 0.483", "H 1.311 -3.087 -0.053", "H 3.400 -0.030 1.222", "H -0.177 1.858 1.979", "H 2.213 0.640 -0.864", "H 0.454 0.163 -1.934", "H 2.870 -0.338 2.648", "H -0.246 0.927 -3.177"], "saddle 4": ["O -0.429 2.357 -2.315", "Hf -0.676 1.188 -0.695", "O 1.134 0.058 -1.611", "O 0.710 1.858 0.691", "O -0.890 -0.697 0.304", "Hf 0.205 -2.029 1.406", "F -1.098 -2.023 2.938", "F -0.552 -3.703 0.633", "F 1.586 -2.929 2.591", "F 1.650 -1.997 -0.074", "O 1.174 -0.163 2.219", "O -1.873 -0.391 -1.791", "O -2.281 2.122 0.057", "H -0.009 2.173 -3.164", "H 1.925 0.565 -1.849", "H 0.503 2.656 1.198", "H 1.048 0.682 1.658", "H 1.435 -0.725 -1.080", "H -1.464 -0.890 -0.743", "H -1.444 -0.796 -2.560", "H 2.096 -0.189 2.518", "H -2.749 2.873 -0.331"]}, "run_times": ["search by a learned potential (OrbMol-v2) plus a model of solvation, 8 runs (10 to 22 atoms): 88 to 1,244 s each on 16 vCPUs (AMD EPYC, Intel Xeon).", "convergence of saddles, with the descents to their ends, by B3LYP-D4 in C-PCM water, in PySCF, 8 runs (22 atoms): 534 to 1,129 s each on 8 vCPUs (AMD EPYC).", "relaxation of the lowest candidates by B3LYP-D4 in C-PCM water, in PySCF, 6 runs (12 to 22 atoms): 51 to 713 s each on 8 vCPUs (AMD EPYC, Intel Xeon).", "vibrations by B3LYP-D4 in C-PCM water, in PySCF, 9 runs (12 to 22 atoms): 223 to 1,077 s each on 16 vCPUs (AMD EPYC, Intel Xeon).", "def2-TZVPD single points in PySCF, in four functionals in SMD water, and in ωB97M-V also in C-PCM and a vacuum, 11 runs (22 atoms): 424 to 829 s each on 8 vCPUs (AMD EPYC, Intel Xeon).", "relaxed scan of a bond by B3LYP-D4 in C-PCM water, in PySCF (22 atoms): 586 s on 8 vCPUs (AMD EPYC).", "relaxation of the lowest candidates by B3LYP-D4 in C-PCM water, in PySCF, 4 runs (2 to 10 atoms): 12 to 189 s each on 4 vCPUs (AMD EPYC, Intel Xeon).", "vibrations by B3LYP-D4 in C-PCM water, in PySCF, 4 runs (2 to 10 atoms): 7 to 174 s each on 4 vCPUs (AMD EPYC, Intel Xeon).", "search by a learned potential (OrbMol-v2) plus a model of solvation, 3 runs (2 to 9 atoms): 11 to 290 s each on 4 vCPUs (AMD EPYC).", "def2-TZVPD single points in PySCF, in four functionals in SMD water, and in ωB97M-V also in C-PCM and a vacuum, 5 runs (2 to 12 atoms): 11 to 436 s each on 4 vCPUs (AMD EPYC, Intel Xeon)."]}